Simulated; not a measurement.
{"formula": "Li2PbCl4", "space_group": "I-42d", "property": "band gap", "method": {"name": "HSE06, without phonons or spin–orbit coupling, but for the values that name the coupling", "program": "dft", "known_error": "In our tests on ten halides of Tl or Pb, HSE06 without spin–orbit coupling missed the measured gap by 0.3 eV on average, either way."}, "notes": ["HSE06's band edges were sought on its k-mesh, at points where the ground state's bands lie at or near their edges, and where its own levels pointed to a narrower gap. So a place that symmetry doesn't fix is usually taken from those bands, and is only rough.", "The change that spin–orbit coupling makes to the gap is from HSE06 made self-consistent with it.", "In our tests on five halides of Tl or Pb, HSE06's gap with the coupling was 0.4 to 1.0 eV narrower than the measured one.", "Coordinates of k are in the reciprocal axes of the conventional cell."], "structure": {"cell": {"a": 9.168, "c": 7.803}, "sites": [["Li", "8d", 0.4342, 0.25, 0.125], ["Pb", "4a", 0, 0, 0], ["Cl", "16e", 0.0274, 0.6954, 0.9098]], "relaxed_in": "r²SCAN", "starting_structure": "a calculated one from the Alexandria database"}, "values": {"band_gap_eV": 4.29, "gap_type": "indirect", "valence_top_at": "near k = (0.47, 0.44, 0.03)", "conduction_bottom_at": "Γ", "least_direct_gap_eV": 4.91, "least_direct_gap_at": "near k = (0.33, 0, 0.33)", "band_gap_with_spin_orbit_eV": 3.86, "least_direct_gap_with_spin_orbit_eV": 4.28}, "ground_state": {"method": "r²SCAN", "program": "dft", "energy_above_hull_meV_per_atom": 38, "band_gap_eV": 3.76, "band_gap_with_spin_orbit_eV": 3.31, "magnetic_order": "none"}, "run_times": {"this_property": ["HSE06 single point with band energies, 2 runs (14 atoms, 3×3×3 k-mesh): 20 s (bands at 3 k-points) and 23 s (bands at 6 k-points) on 16 vCPUs (Intel Xeon).", "HSE06+SOC single point with band energies (14 atoms, 3×3×3 k-mesh, bands at 3 k-points): 2.6 min on 16 vCPUs (Intel Xeon).", "Together these used 54 vCPU-minutes."]}}